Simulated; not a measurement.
{"formula": "NpCo2", "space_group": "R3m", "property": "Bader charges", "method": {"name": "r²SCAN, with Bader's analysis of the density", "program": "our DFT code", "known_error": "In our tests on over 100 crystals, our DFT code's and VASP's mean charges of an element differed by 0.01 e in the median, and by about 0.3 e at most, in perchlorates, where our DFT code's match a calculation with all the electrons."}, "notes": ["Sites are numbered by element in the order of the structure's list, and are given only where an element's atoms differ by 0.05 e or more.", "A Bader charge is not an oxidation state: in a salt it's usually smaller, and in an alloy it also counts how the atoms share the space.", "Our own script averages the atoms' charges, and gives any maximum of the density on a bond between two like atoms of a non-metal or metalloid to those atoms.", "Electrons between the atoms, as in an electride, count as an atom's unless the density has a maximum there.", "The values leave out spin–orbit coupling.", "The remaining notes are on the crystal's structure and ground state.", "r²SCAN puts the magnetic metals Cr, Fe and Co too low in energy beside many of their compounds, so one that has been made can seem unstable, most of all where that element is among its competing phases.", "A partly filled 5f shell has several states in r²SCAN, and a calculation can end in one that is up to 0.1 eV per atom above the lowest, with another gap and another ranking of the magnetic orders. In our tests, r²SCAN's volumes for metals with moments on uranium, plutonium or americium ran from 6% too small to 15% too large. An order of the 5f electrons can distort a crystal far more here than it really does: in our tests it strained a cubic one by 3.5%.", "The ground state's moments on neptunium are the spins alone, without the orbital moments that spin–orbit coupling brings. The real moments on neptunium, and their order, may be quite different, and in many such metals they vanish.", "DFT can miss strong correlation in the 5f bands of neptunium, so the real states at the Fermi level may be quite different.", "r²SCAN can give a metal moments that are too large, or that the real one lacks, and can choose the wrong order."], "caution": "The crystal's structure or ground state is in some doubt; see the notes after the results.", "structure": {"cell": {"a": 4.843, "c": 13.175}, "sites": [["Np", "3a", 0, 0, 0], ["Np", "3a", 0, 0, 0.2412], ["Co", "3a", 0, 0, 0.6144], ["Co", "9b", 0.1667, 0.8333, 0.4513]], "relaxed_in": "r²SCAN", "starting_structure": "a measured one from the Crystallography Open Database"}, "values": {"mean_charges_e": {"Np": 0.88, "Co": -0.44}, "charges_of_unlike_sites_e": {"Co1": -0.52, "Co2": -0.41}, "mean_basin_volumes_Å3": {"Np": 18.8, "Co": 12.9}}, "ground_state": {"method": "r²SCAN", "program": "our DFT code", "energy_above_hull_meV_per_atom": 2, "magnetic_order": "antiferromagnetic"}, "notes_on_the_results": {"notes": ["The remaining notes are on the crystal's structure and ground state.", "The crystal's relaxation began in space group Fd-3m with 6 atoms in the primitive cell, and didn't keep that symmetry.", "Against the structure on which the magnetic orders were first compared, the lowest one's relaxation strains the crystal by up to 7.2% and shifts atoms by up to 0.08 Å."]}, "run_times": {"this_property": ["Our DFT code, r²SCAN single point with Bader charges (12 atoms, 512 k-points, spin-polarised): 65 s on 16 vCPUs (AMD EPYC)."]}}